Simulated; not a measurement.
{"formula": "RaSr3Mn4O12", "space_group": "P-6m2", "property": "relaxed structure and formation energy", "method": {"name": "r²SCAN+U (U = 1.7 eV on Mn)", "program": "dft", "known_error": "On oxides and halides with a U in our tests, it missed measured formation enthalpies by 0.03 eV per atom and volumes by 1% on average."}, "notes": ["DFT took every step of the relaxation. No distortion of lower symmetry was looked for, except any that an order of spins or orbitals brings, so the crystal may be unstable against one.", "The values with spin–orbit coupling rest on a further run, with no atom moved and the spins started along c. All the others leave it out.", "The hull is built from a list of measured and predicted phases of these elements, in the same method. Most of those were relaxed by a learned potential and then loosely by DFT, which in a few left the potential's cell as it was.", "The energies of the metals with a U, and of O₂, F₂ and Cl₂, each have a shift that is fitted to measured formation enthalpies.", "A label such as Sr1 counts that element's sites, in the structure's order.", "The formation energy is relative to bcc Ra, fcc Sr (ferromagnetic in r²SCAN, unlike the real metal; the moments lower that metal by about 8 meV per Sr atom), Mn's fitted energy and O₂'s fitted energy.", "Our list of phases has no other structure of this formula, so none was compared.", "Nearly all the compounds of Ra from which the hull is built are copies of like elements' compounds, so a missing competing phase is likelier than usual.", "Radium has no stable isotope, so this crystal is radioactive.", "In our tests on oxides, the gap in r²SCAN with a U missed measured ones by 0.5 eV on average, and was about as often too wide as too narrow.", "r²SCAN+U can choose the wrong magnetic order, or give one to a crystal that really has none."], "structure": {"cell": {"a": 5.534, "c": 9.176}, "sites": [["Ra", "1a", 0, 0, 0], ["Sr", "1d", "1/3", "2/3", 0.5], ["Sr", "2i", "2/3", "1/3", 0.2684], ["Mn", "2g", 0, 0, 0.3637], ["Mn", "2h", "1/3", "2/3", 0.1382], ["O", "3j", 0.4808, 0.5192, 0], ["O", "3k", 0.8492, 0.1508, 0.5], ["O", "6n", 0.1693, 0.8307, 0.2572]], "relaxed_in": "r²SCAN+U (U = 1.7 eV on Mn)", "before_relaxation": {"source": "a guess, made by putting other elements into another crystal's structure, with its cell estimated from like compounds, by learned potentials and a fit to DFT's volumes", "space_group": "P-6m2", "cell": {"a": 5.518, "c": 9.16}, "sites": [["Ra", "1a", 0, 0, 0], ["Sr", "1d", "1/3", "2/3", 0.5], ["Sr", "2i", "2/3", "1/3", 0.2592], ["Mn", "2g", 0, 0, 0.3636], ["Mn", "2h", "1/3", "2/3", 0.1379], ["O", "3j", 0.483, 0.517, 0], ["O", "3k", 0.8486, 0.1514, 0.5], ["O", "6n", 0.1686, 0.8314, 0.2545]]}}, "values": {"formation_energy_eV_per_atom": -2.494, "energy_above_hull_meV_per_atom": 41, "band_gap_eV": 2.29, "gap_is_direct": true, "least_direct_gap_eV": 2.29, "density_g_per_cm3": 6.15, "volume_Å3_per_atom": 12.17, "magnetic_order": "antiferromagnetic", "kind_of_order_is_decided_in_this_method": true, "net_moment_μB_per_formula_unit": 0.0, "formation_energy_with_spin_orbit_eV_per_atom": -2.494, "band_gap_with_spin_orbit_eV": 2.21, "dimensions_of_bonding": 3, "is_polar": false, "nearest_neighbours_Å": {"Mn–O": 1.89, "Sr–O": 2.73, "Ra–O": 2.77}, "neighbours": {"Ra": "12 O (6 at 2.77 and 6 at 2.86 Å) [RaO₁₂ anticuboctahedron]", "Sr1": "12 O (6 at 2.73 and 6 at 2.77 Å) [SrO₁₂ anticuboctahedron]", "Sr2": "12 O (3 at 2.75, 6 at 2.77 and 3 at 3.04 Å) [SrO₁₂ cuboctahedron]", "Mn1 and Mn2": "6 O at 1.89 to 1.91 Å [MnO₆ octahedron, angles 80 to 96°]", "O1": "2 Mn at 1.90 Å (84° apart), 2 Ra at 2.77 Å and 2 Sr at 3.04 Å", "O2": "2 Mn at 1.91 Å (82° apart) and 4 Sr (2 at 2.75 and 2 at 2.77 Å)", "O3": "2 Mn at 1.89 and 1.91 Å (176° apart), 3 Sr (1 at 2.73 and 2 at 2.77 Å) and 1 Ra at 2.86 Å"}, "shortest_distances_of_other_pairs_Å": {"Mn–Mn": 2.5, "Sr–Mn": 3.31, "Ra–Mn": 3.34, "Sr–Sr": 3.84}, "lowest_mixture_of_other_formulas": [{"formula": "SrMnO3", "space_group": "C222_1", "share_of_atoms": 0.75, "formation_energy_eV_per_atom": -2.551, "structure_is_from": "the Materials Project"}, {"formula": "RaMnO3", "space_group": "P6_3/mmc", "share_of_atoms": 0.25, "formation_energy_eV_per_atom": -2.487, "structure_is_by_analogy": true}], "energy_above_that_mixture_meV_per_atom": 41}, "notes_on_the_results": {"notes": ["Through its 12 O, Ra shares faces with 6 Sr and 8 Mn, and corners with 6 Ra and 6 Sr. Through its 12 O, Sr1 shares faces with 6 Sr and 8 Mn, and corners with 6 Ra and 6 Sr. Through its 12 O, Sr2 shares faces with 3 Ra, 5 Sr and 6 Mn, and corners with 6 Sr and 6 Mn. Through its 6 O, Mn1 shares faces with 1 Ra, 6 Sr and 1 Mn, and corners with 3 Sr and 3 Mn (Mn–O–Mn 176°). Through its 6 O, Mn2 shares faces with 3 Ra, 4 Sr and 1 Mn, and corners with 3 Sr and 3 Mn (Mn–O–Mn 176°).", "The relaxed crystal is itself among the listed phases, one built by analogy with a form of BaSr₃Mn₄O₁₂.", "Occupations of the d shells' natural orbitals, out of 1 for each spin, with U = 1.7 eV on Mn: Mn1, majority 0.99 × 3, 0.48 × 2 and minority 0.32 × 2, 0.16, 0.15 × 2; Mn2, majority 0.99 × 3, 0.48 × 2 and minority 0.32 × 2, 0.15 × 3.", "The band gap is direct, at Γ."]}, "run_times": {"relaxation_and_ground_state": ["r²SCAN+U single point, 13 runs: from 28 s (20 atoms, 48 k-points, light settings) to 98 s (40 atoms, 32 k-points, spin-polarised, light settings) on 4 vCPUs (Intel Xeon), summing to 13 min.", "r²SCAN+U single point, 10 runs (spin-polarised): from 16 s to 78 s (both of those: 40 atoms, 24 k-points, light settings) on 16 vCPUs, summing to 7.5 min.", "r²SCAN+U relaxation, 3 runs (20 atoms, 48 k-points, spin-polarised): from 75 s (6 steps) to 2.1 min (8 steps) on 16 vCPUs (Intel Xeon), summing to 4.6 min.", "r²SCAN+U single point with band energies, 2 runs (20 atoms, 196 k-points, spin-polarised): 24 s (bands at 4 k-points) and 84 s (bands at 63 k-points) on 16 vCPUs.", "r²SCAN+U single point with band energies (20 atoms, 48 k-points, bands at 12 k-points, spin-polarised): 1.9 min on 4 vCPUs (Intel Xeon).", "r²SCAN+U+SOC single point with band energies (20 atoms, 48 k-points, bands at 12 k-points): 2.7 min on 16 vCPUs (Intel Xeon).", "Together these used 5.4 vCPU-hours."]}}